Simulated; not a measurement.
{"formula": "BaTiOF4", "space_group": "Pbcm", "property": "core-level shift in X-ray photoemission", "of": {"line": "Ti 2p", "reference": "titanium, in space group 194"}, "method": {"name": "r²SCAN without spin–orbit coupling, with a core electron taken out of one atom in a supercell of 112 atoms, and the valence electrons relaxed (ΔSCF). Our own script subtracts the reference crystal's result", "program": "VASP 6.6.1, with our DFT code and pydefect 0.10.1 for a charged supercell's images", "known_error": "In our tests on 16 lines of oxides with a gap, 11 shifts were 0.4 to 1.5 eV above the measured ones, by 1.1 on average, and the others, which were Ti's and those of the narrow-gap Bi₂O₂Se, were up to 0.8 below them."}, "notes": ["The hole leaves the supercell charged. The screening part includes a correction of +0.57 eV for its periodic images, with the electrons' permittivity of 2.7 to 3.4 that our DFT code gives in r²SCAN.", "Counted from the valence band's top, as the known error's measurements of such crystals are too, a shift tells as much of that top as of the atom's charge. Counted from the Fermi level, as most spectra are, the line would lie higher by up to that top's real distance from the conduction band. The top is r²SCAN's, whose error differs between kinds of state, so a small shift between two crystals with unlike tops may be the functional's.", "A positive shift is a higher binding energy than the reference's. The initial-state part is from the level's depth in the ground state, and the screening part is positive where the hole is screened less well than in the reference. Satellites, vibrations and surfaces are left out.", "The level's depth is from the crystal's own cell, and the screening part from two runs of the supercell with the same settings, with the hole and without. There the hole's atom is a species of its own, and the others may have softer PAW files.", "The reference was calculated at its measured structure.", "The remaining notes are on the crystal's structure and ground state.", "In a wide-gap oxide of Ti, V, Nb, Ta, Mo or W, the gap in r²SCAN is typically 0 to 15% below the measured edge of absorption, by our tests."], "values": {"binding_energy_from_the_valence_band_top_eV": 455.72, "binding_energy_shift_eV": 1.92, "initial_state_part_eV": -0.62, "screening_part_eV": 2.55, "counted_from": "the valence band's top", "reference_counted_from": "the Fermi level"}, "structure": {"cell": {"a": 5.152, "b": 13.741, "c": 5.532}, "sites": [["Ba", "4d", 0.2415, 0.0932, 0.25], ["Ti", "4d", 0.186, 0.8232, 0.25], ["O", "4c", 0.9533, 0.25, 0], ["F", "4d", 0.1023, 0.4134, 0.25], ["F", "4d", 0.4905, 0.2647, 0.25], ["F", "8e", 0.3188, 0.5816, 0.5126]], "relaxed_in": "r²SCAN", "starting_structure": "a measured one from the Crystallography Open Database"}, "ground_state": {"method": "r²SCAN", "program": "our DFT code", "energy_above_hull_meV_per_atom": 0, "magnetic_order": "none"}, "run_times": {"this_property": ["Our DFT code, r²SCAN DFPT permittivity and Born charges with their ground state (28 atoms, 24 k-points, further k-points of its own for the field's response): 29 s on 16 vCPUs (AMD EPYC).", "pydefect, image-charge correction: 2 s on 4 vCPUs (AMD EPYC).", "Its runs, timed or not, include those on its reference."]}}